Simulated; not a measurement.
{"material": "amorphous Nb₀.₆Ga₀.₄O₂.₁ on GaN", "family": "amorphous insulators on GaN and silicon carbide", "design": {"channel": "GaN", "host": "Nb", "guest": "Ga", "share": 0.4, "nitrogen": 0}, "what": "one cell of amorphous Nb₀.₆Ga₀.₄O₂.₁", "formula": "Ga14Nb20O71", "method": "Quenched from the melt with the learned potential PET-MAD, which also gave the vibrations, and relaxed with its cell in r²SCAN (our DFT code). The gap with vibrations is from one snapshot, so its difference from the gap at rest is noisy. A gap is at Γ. It passes over one filled level for every 20 anions, and up to as many empty ones that are spread over fewer than ten atoms. Our DFT code is version 0.2.0, and VASP is version 6.6.1, in our patched build r10. PET-MAD gives forces in two ways, as the gradient of its energy and by a quicker direct prediction, which needn't agree with it. This cell was quenched with the gradient, and the glasses in the method's own check against measurements with the direct forces. The optical permittivity is from r²SCAN in VASP.", "check_against_measurements": {"summary": "Barriers for holes were compared with 18 photoemission values from three groups, mostly of simple oxides on GaN. A change of insulator within one group's values was 0.63 eV off, against 1.03 eV for predicting no change, but among the metal oxides alone it was hardly better than predicting no change. Barriers for electrons failed the same check (1.6 eV off, no better than no change), and oxynitrides, the interface's own dipole and the other properties are unchecked.", "properties": {"barrier for holes": {"bar": "missed, with an error in a change of 0.63 eV, where 0.5 was allowed and predicting no change gives 1.03", "least_change_taken_as_resolved": "0.65 eV"}}, "failed": {"barrier for electrons": "an error in a change of 1.63 eV, against a bar of 0.50 and 1.60 for predicting no change"}}, "known_limit": "Against 12 measured cases on GaN and SiC, ten of this method's conduction edges were within about 0.8 eV, as often high as low. MgO's was about 3 eV too low, and that of an oxide of Al and Ti 1.5 eV too high. So a change in the barrier for electrons between insulators was no better than predicting none.", "caveats": ["By our own rule, a cell is partly crystallised if its cations' strongest Bragg peak is over half a perfect crystal's. Glassy ones have 0.15 to 0.4 of it, and some lie between.", "The hybrid's gaps of these glasses can miss those of real films by about 2 eV either way. Silica's is 9.9 eV against a measured 8.9 (Afanas'ev and Stesmans, 2000), and MgO's barriers on GaN are 2.3 eV for holes and 0.1 for electrons, against a measured 1.2 and 2.8 (Supardan and colleagues, 2019)."], "quench_ps": 14.7, "partly_crystallised": false, "density_g_cm3": 4.183, "optical_permittivity_zz": 3.873, "gap_ev": {"r2scan": 3.588, "hse06": 4.672, "dielectric_dependent_pbe0": 5.518, "dielectric_dependent_pbe0_with_vibrations": 5.207}, "cations": {"Ga": {"anions_around": 4.143, "median_bond_angstrom": 1.846}, "Nb": {"anions_around": 5.25, "median_bond_angstrom": 1.934}}, "largest_force_left_ev_angstrom": 0.07, "structure_from_learned_potential": {"lattice_angstrom": [[11.663, 0.0, 0.0], [0.0, 11.663, 0.0], [0.0, 0.0, 11.663]], "sites_fractional": [["Ga", 0.5008, 0.8377, 0.3169], ["O", 0.0212, 0.8767, 0.7094], ["O", 0.2895, 0.3444, 0.7159], ["Ga", 0.1711, 0.8131, 0.7295], ["O", 0.1213, 0.8251, 0.4263], ["O", 0.1777, 0.9028, 0.0846], ["O", 0.7051, 0.177, 0.9803], ["O", 0.7778, 0.0909, 0.3166], ["O", 0.3071, 0.8995, 0.2755], ["O", 0.5399, 0.9905, 0.2938], ["O", 0.1608, 0.5334, 0.0902], ["O", 0.609, 0.2191, 0.2135], ["O", 0.9889, 0.0489, 0.4798], ["O", 0.0002, 0.2841, 0.851], ["Nb", 0.5042, 0.3142, 0.5184], ["Ga", 0.3117, 0.5564, 0.4888], ["O", 0.1558, 0.6763, 0.8033], ["O", 0.3603, 0.5571, 0.784], ["Ga", 0.9612, 0.2336, 0.1589], ["Nb", 0.5458, 0.5801, 0.107], ["O", 0.0453, 0.4449, 0.692], ["Ga", 0.0938, 0.3223, 0.3678], ["Nb", 0.0401, 0.0231, 0.8389], ["O", 0.2704, 0.8248, 0.6068], ["O", 0.2621, 0.2645, 0.936], ["O", 0.6566, 0.0829, 0.5057], ["O", 0.9218, 0.8223, 0.1346], ["Nb", 0.8221, 0.7749, 0.0058], ["O", 0.4826, 0.2016, 0.4073], ["O", 0.5058, 0.645, 0.9684], ["O", 0.5119, 0.2905, 0.8769], ["O", 0.8859, 0.0567, 0.818], ["Nb", 0.2589, 0.8901, 0.4371], ["Ga", 0.7499, 0.0484, 0.8989], ["O", 0.723, 0.5982, 0.484], ["Nb", 0.9183, 0.3267, 0.7205], ["O", 0.8222, 0.3114, 0.1453], ["O", 0.1641, 0.26, 0.4961], ["O", 0.6485, 0.7977, 0.3537], ["Nb", 0.0247, 0.9539, 0.0886], ["Ga", 0.34, 0.9555, 0.8683], ["O", 0.0517, 0.9345, 0.2576], ["Ga", 0.4902, 0.5614, 0.6894], ["Nb", 0.9231, 0.0231, 0.333], ["Nb", 0.8786, 0.7956, 0.7014], ["Nb", 0.615, 0.1108, 0.354], ["O", 0.8713, 0.6613, 0.2781], ["Nb", 0.1006, 0.1328, 0.5599], ["O", 0.5033, 0.2328, 0.6586], ["O", 0.61, 0.438, 0.064], ["Nb", 0.3221, 0.839, 0.1182], ["Nb", 0.4452, 0.7968, 0.6332], ["Ga", 0.7123, 0.4625, 0.5609], ["Nb", 0.0063, 0.5346, 0.5473], ["O", 0.7703, 0.8895, 0.6362], ["O", 0.3726, 0.0889, 0.801], ["O", 0.7119, 0.6854, 0.0687], ["O", 0.2911, 0.634, 0.3561], ["O", 0.9966, 0.4246, 0.4374], ["O", 0.7457, 0.9152, 0.981], ["O", 0.5532, 0.7063, 0.7119], ["O", 0.1233, 0.1031, 0.7168], ["O", 0.2746, 0.7124, 0.0053], ["O", 0.0769, 0.0831, 0.9795], ["O", 0.0692, 0.3169, 0.0953], ["O", 0.3954, 0.9323, 0.0161], ["O", 0.6542, 0.0805, 0.7748], ["O", 0.4224, 0.6354, 0.5637], ["Nb", 0.0082, 0.7575, 0.3069], ["O", 0.201, 0.417, 0.2994], ["O", 0.8828, 0.876, 0.3706], ["O", 0.0106, 0.2058, 0.307], ["O", 0.7622, 0.3019, 0.7589], ["O", 0.5215, 0.9308, 0.636], ["O", 0.4578, 0.7568, 0.1851], ["O", 0.6204, 0.5753, 0.2581], ["O", 0.6521, 0.35, 0.4662], ["O", 0.3905, 0.4193, 0.4875], ["O", 0.8573, 0.4531, 0.6139], ["O", 0.1827, 0.5479, 0.5801], ["O", 0.9594, 0.2216, 0.6139], ["O", 0.1475, 0.474, 0.8864], ["O", 0.9274, 0.0751, 0.1493], ["Ga", 0.1161, 0.326, 0.952], ["Nb", 0.3656, 0.2481, 0.8195], ["O", 0.3811, 0.815, 0.7989], ["O", 0.3977, 0.5302, 0.1581], ["O", 0.1295, 0.6979, 0.2226], ["O", 0.9737, 0.6573, 0.9838], ["Ga", 0.2065, 0.4816, 0.7315], ["O", 0.422, 0.8328, 0.4561], ["Nb", 0.6789, 0.2871, 0.0925], ["Ga", 0.6602, 0.002, 0.6372], ["Nb", 0.7241, 0.662, 0.3409], ["Ga", 0.3798, 0.6795, 0.8839], ["O", 0.9795, 0.8927, 0.9415], ["O", 0.2262, 0.034, 0.4941], ["O", 0.9182, 0.6682, 0.6231], ["O", 0.1888, 0.9237, 0.8419], ["Ga", 0.62, 0.2396, 0.7722], ["O", 0.0208, 0.6465, 0.4299], ["O", 0.8204, 0.7428, 0.8387], ["Nb", 0.2463, 0.5474, 0.2267], ["Nb", 0.1207, 0.622, 0.9589], ["O", 0.5837, 0.4465, 0.6532]]}, "structure_after_r2scan": {"lattice_angstrom": [[11.317, -0.034, 0.184], [-0.034, 11.916, 0.135], [0.184, 0.135, 11.691]], "sites_fractional": [["Ga", 0.4936, 0.8431, 0.3113], ["O", 0.0248, 0.8763, 0.7088], ["O", 0.2827, 0.3503, 0.7299], ["Ga", 0.1734, 0.8088, 0.7414], ["O", 0.118, 0.8178, 0.4249], ["O", 0.1949, 0.9566, 0.0877], ["O", 0.7135, 0.1691, 0.9815], ["O", 0.7725, 0.0947, 0.3193], ["O", 0.3014, 0.9062, 0.2853], ["O", 0.5357, 0.9938, 0.3068], ["O", 0.161, 0.5404, 0.1193], ["O", 0.5943, 0.2166, 0.2091], ["O", 0.9761, 0.0492, 0.4898], ["O", 0.9935, 0.2905, 0.8492], ["Nb", 0.498, 0.3152, 0.5218], ["Ga", 0.312, 0.5572, 0.487], ["O", 0.1431, 0.6763, 0.8186], ["O", 0.354, 0.5639, 0.7838], ["Ga", 0.9605, 0.236, 0.1735], ["Nb", 0.5809, 0.5673, 0.08], ["O", 0.0389, 0.4595, 0.6993], ["Ga", 0.1175, 0.3096, 0.3684], ["Nb", 0.0405, 0.0205, 0.84], ["O", 0.2665, 0.8174, 0.6094], ["O", 0.255, 0.2623, 0.9463], ["O", 0.6474, 0.0922, 0.5106], ["O", 0.9162, 0.8434, 0.1433], ["Nb", 0.8324, 0.7858, 0.0103], ["O", 0.4703, 0.206, 0.4138], ["O", 0.5126, 0.6362, 0.9563], ["O", 0.5081, 0.2847, 0.8837], ["O", 0.883, 0.0431, 0.8083], ["Nb", 0.2547, 0.8912, 0.4428], ["Ga", 0.746, 0.0445, 0.8963], ["O", 0.7211, 0.5959, 0.4647], ["Nb", 0.9189, 0.3363, 0.7168], ["O", 0.8158, 0.3043, 0.1557], ["O", 0.18, 0.2476, 0.499], ["O", 0.6437, 0.7893, 0.3282], ["Nb", 0.033, 0.9685, 0.0948], ["Ga", 0.3438, 0.9492, 0.8774], ["O", 0.0537, 0.9513, 0.2651], ["Ga", 0.488, 0.5621, 0.6846], ["Nb", 0.9208, 0.0286, 0.3416], ["Nb", 0.8799, 0.798, 0.6975], ["Nb", 0.6052, 0.1173, 0.3583], ["O", 0.8748, 0.6694, 0.2617], ["Nb", 0.0966, 0.1318, 0.5645], ["O", 0.495, 0.2373, 0.6652], ["O", 0.6423, 0.4313, 0.034], ["Nb", 0.2967, 0.828, 0.1314], ["Nb", 0.4444, 0.7935, 0.6295], ["Ga", 0.7119, 0.4631, 0.5453], ["Nb", 0.0132, 0.5414, 0.5374], ["O", 0.7686, 0.8931, 0.6362], ["O", 0.3711, 0.0877, 0.8185], ["O", 0.7157, 0.6836, 0.0684], ["O", 0.2811, 0.5904, 0.3387], ["O", 0.0483, 0.4312, 0.435], ["O", 0.7431, 0.9147, 0.9826], ["O", 0.5539, 0.703, 0.707], ["O", 0.1264, 0.1062, 0.7187], ["O", 0.2672, 0.7071, 0.0051], ["O", 0.0617, 0.0951, 0.9726], ["O", 0.0602, 0.3266, 0.0998], ["O", 0.3937, 0.8966, 0.0146], ["O", 0.65, 0.0824, 0.7745], ["O", 0.4257, 0.6358, 0.5555], ["Nb", 0.0041, 0.7743, 0.3017], ["O", 0.2411, 0.358, 0.2746], ["O", 0.8814, 0.8759, 0.3721], ["O", 0.0116, 0.2057, 0.3199], ["O", 0.7572, 0.311, 0.7545], ["O", 0.5187, 0.9272, 0.6355], ["O", 0.4327, 0.76, 0.1953], ["O", 0.6225, 0.5597, 0.2418], ["O", 0.65, 0.348, 0.4606], ["O", 0.3833, 0.4191, 0.4925], ["O", 0.863, 0.4515, 0.5902], ["O", 0.1829, 0.5627, 0.5865], ["O", 0.9624, 0.2303, 0.6145], ["O", 0.1417, 0.4746, 0.9029], ["O", 0.9298, 0.0834, 0.1585], ["Ga", 0.1057, 0.3235, 0.9544], ["Nb", 0.3593, 0.2452, 0.8261], ["O", 0.3746, 0.8112, 0.7964], ["O", 0.4263, 0.5063, 0.1362], ["O", 0.1353, 0.7589, 0.1941], ["O", 0.9695, 0.6624, 0.0057], ["Ga", 0.2012, 0.4878, 0.7419], ["O", 0.4202, 0.8299, 0.456], ["Nb", 0.6792, 0.2774, 0.0881], ["Ga", 0.658, 0.0048, 0.6378], ["Nb", 0.7203, 0.6562, 0.3195], ["Ga", 0.3805, 0.681, 0.8859], ["O", 0.987, 0.8953, 0.9525], ["O", 0.2185, 0.0284, 0.5025], ["O", 0.92, 0.6716, 0.6231], ["O", 0.1885, 0.9245, 0.843], ["Ga", 0.6169, 0.2383, 0.7727], ["O", 0.0107, 0.6473, 0.4169], ["O", 0.8338, 0.7538, 0.8455], ["Nb", 0.2795, 0.4968, 0.2151], ["Nb", 0.1182, 0.6176, 0.9748], ["O", 0.5807, 0.4488, 0.6437]]}, "run_times": ["r²SCAN and HSE06 on the channel's crystal in our DFT code (4 atoms): 11 s on 16 vCPUs (Intel Xeon).", "melt and quench of the insulator on the channel with PET-MAD, 10 runs (289 atoms): 791 to 2,173 s each on 16 vCPUs (AMD EPYC, Intel Xeon).", "r²SCAN relaxation of the stack in our DFT code, 10 runs (379 atoms): 375 to 1,860 s each on 16 vCPUs (AMD EPYC, Intel Xeon).", "melt, quench and vibrations of the glass with PET-MAD, on its energy's gradient, 6 runs (105 atoms): 4,469 to 4,673 s each on 4 vCPUs (AMD EPYC).", "r²SCAN relaxation of the glass in our DFT code, 6 runs (105 atoms): 215 to 666 s each on 16 vCPUs (AMD EPYC, Intel Xeon).", "levels of the glass in our DFT code, once with HSE06 and twice with dielectric-dependent PBE0, 6 runs (105 atoms): 291 to 529 s each on 16 vCPUs (AMD EPYC, Intel Xeon)."]}